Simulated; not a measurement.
{"formula": "LaRh6Sb4", "space_group": "P-6m2", "property": "Bader charges", "method": {"name": "r²SCAN, with Bader's analysis of the density", "program": "our DFT code", "known_error": "In our tests on over 100 crystals, our DFT code's and VASP's mean charges of an element differed by 0.01 e in the median, and by about 0.3 e at most, in perchlorates, where our DFT code's match a calculation with all the electrons."}, "notes": ["Sites are numbered by element in the order of the structure's list, and are given only where an element's atoms differ by 0.05 e or more.", "A Bader charge is not an oxidation state: in a salt it's usually smaller, and in an alloy it also counts how the atoms share the space.", "Our own script averages the atoms' charges, and gives any maximum of the density on a bond between two like atoms of a non-metal or metalloid to those atoms.", "Electrons between the atoms, as in an electride, count as an atom's unless the density has a maximum there.", "The values leave out spin–orbit coupling."], "structure": {"cell": {"a": 7.576, "c": 4.083}, "sites": [["La", "1a", 0, 0, 0], ["Rh", "3j", 0.5349, 0.4651, 0], ["Rh", "3k", 0.2016, 0.7984, 0.5], ["Sb", "1c", "1/3", "2/3", 0], ["Sb", "3k", 0.8074, 0.1926, 0.5]], "relaxed_in": "r²SCAN", "starting_structure": "a calculated one from the Open Quantum Materials Database"}, "values": {"mean_charges_e": {"La": 1.56, "Rh": -0.47, "Sb": 0.32}, "charges_of_unlike_sites_e": {"Rh1": -0.4, "Rh2": -0.55, "Sb1": 0.56, "Sb2": 0.23}, "mean_basin_volumes_Å3": {"La": 21.0, "Rh": 18.0, "Sb": 18.5}}, "ground_state": {"method": "r²SCAN", "program": "our DFT code", "energy_above_hull_meV_per_atom": 0, "magnetic_order": "none"}, "run_times": {"this_property": ["Our DFT code, r²SCAN single point with Bader charges (11 atoms, 588 k-points): 45 s on 4 vCPUs (AMD EPYC)."]}}